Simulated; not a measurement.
{"formula": "C7H6N2", "space_group": "P2_1", "property": "band gap under pressure", "method": {"name": "r²SCAN+rVV10, from cells of slightly less and more volume with the shape and atoms relaxed, at 0 K", "program": "dft", "known_error": "In our tests of r²SCAN on nine mostly stiff crystals without moments, the gap's dE/d ln V was on average 1.0 eV from the measured one and its dE/dP 7 meV per GPa, though a soft crystal's error per GPa can be many times that."}, "notes": ["Its molecules, chains or layers are only weakly bound to one another, so the modulus, and any slope per GPa, is rough.", "The remaining notes are on the crystal's structure and ground state.", "In a crystal of molecules, the gap in r²SCAN+rVV10 was typically 35 to 45% narrower than by G₀W₀ in our tests."], "caution": "Some of these results are doubtful; see the notes after them.", "structure": {"cell": {"a": 7.303, "b": 5.675, "c": 7.521, "beta": 118.13}, "sites": [["C", "2a", 0.0145, 0, 0.2632], ["C", "2a", 0.0512, 0.781, 0.1966], ["C", "2a", 0.1289, 0.0737, 0.4605], ["C", "2a", 0.2047, 0.6305, 0.3266], ["C", "2a", 0.279, 0.9175, 0.5934], ["C", "2a", 0.32, 0.6981, 0.5295], ["C", "2a", 0.4729, 0.5929, 0.7093], ["H", "2a", 0.0458, 0.23, 0.9589], ["H", "2a", 0.1088, 0.6121, 0.8433], ["H", "2a", 0.1004, 0.2412, 0.5116], ["H", "2a", 0.2329, 0.4626, 0.2751], ["H", "2a", 0.4131, 0.0579, 0.8964], ["H", "2a", 0.451, 0.9241, 0.2696], ["N", "2a", 0.4025, 0.9286, 0.7961], ["N", "2a", 0.4809, 0.2317, 0.1335]], "relaxed_in": "r²SCAN+rVV10", "starting_structure": "a measured one from the Crystallography Open Database"}, "values": {"gap_slope_with_pressure_meV_per_GPa": -99.7, "gap_slope_with_log_volume_eV": 1.25, "least_direct_gap_slope_with_log_volume_eV": 0.84, "hydrostatic_bulk_modulus_GPa": 12.6}, "ground_state": {"method": "r²SCAN+rVV10", "program": "dft", "energy_above_hull_meV_per_atom": 216, "band_gap_eV": 3.48, "magnetic_order": "none"}, "notes_on_the_results": {"notes": ["With 2% less and more volume (steps of 0.02 in ln V), and the shape and atoms relaxed, the pressure changes by +0.27 and −0.23 GPa, which is a bulk modulus of 12.6 GPa. Each 1% of volume changes a by 0.52%, b by 0.25% and c by 0.31%, and the angles too.", "The r²SCAN+rVV10 gap changes by −26 meV when squeezed and by +24 meV when stretched, so dE/d ln V is 1.25 eV and dE/dP is −99.7 meV per GPa.", "The least direct gap changes by −17 meV when squeezed and by +16 meV when stretched, so its dE/d ln V is 0.84 eV and its dE/dP is −66.4 meV per GPa.", "A slope of under 1 eV in the volume is within the method's error, so even its sign is unsure."]}, "run_times": {"this_property": ["r²SCAN+rVV10 relaxation in a fixed cell, 9 runs (30 atoms, 150 k-points): from 12 s (4 steps) to 1.9 min (8 steps) on 16 vCPUs, summing to 5.0 min.", "r²SCAN+rVV10 single point with band energies, 3 runs (30 atoms, 36 k-points, bands at 63 k-points): 7 to 8 s each on 16 vCPUs (AMD EPYC), summing to 23 s.", "Together these used 87 vCPU-minutes."]}}